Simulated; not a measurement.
{"formula": "Cs4AgAuO", "space_group": "P2_1/m", "property": "Mössbauer parameters", "of": {"nucleus": "197Au"}, "method": {"name": "r²SCAN", "program": "dft", "known_error": "Those of linear gold(I) were 11 to 38% too small, and those of square-planar gold(III) up to 1.9 mm/s off, most of all where the measured one is near zero."}, "notes": ["Spin–orbit coupling is left out, which can move the gradients at and beside Au. In our tests it moved some heavy elements' by next to nothing, and Bi's in Bi₂Se₃ by over half.", "The line was fitted to shifts from −1.47 to +2.45 mm/s, so one outside that range may be further off.", "The remaining notes are on the crystal's structure and ground state.", "r²SCAN puts Cu's and Ag's filled d levels too high, so such a compound's gap is typically 0.6 to 1.1 eV too narrow, and can close."], "caution": "The crystal's structure or ground state is in some doubt; see the notes after the results.", "values": {"sites": {"Au": {"isomer_shift_mm_per_s": null, "quadrupole_splitting_mm_per_s": 0.29, "Vzz_1e21_V_per_m2": 2.57, "asymmetry": 0.68, "Vzz_axis": "at 20° to its shortest bond (to Cs)"}}}, "structure": {"cell": {"a": 7.506, "b": 8.063, "c": 11.328, "beta": 112.38}, "sites": [["Cs", "2e", 0.1323, 0.25, 0.4578], ["Cs", "2e", 0.0861, 0.25, 0.8397], ["Cs", "4f", 0.5398, -0.0008, 0.7679], ["Ag", "2e", 0.8173, 0.25, 0.0888], ["Au", "2e", 0.6796, 0.25, 0.5302], ["O", "2e", 0.3064, 0.25, 0.7103]], "relaxed_in": "r²SCAN", "starting_structure": "a calculated one from the Alexandria database"}, "ground_state": {"method": "r²SCAN", "program": "dft", "energy_above_hull_meV_per_atom": 93, "magnetic_order": "none"}, "notes_on_the_results": {"notes": ["The parameters are for atoms at rest. Velocities are for the γ ray of 77.3 keV. The splitting has the sign of eQVzz, for the ground level's tabulated quadrupole moment Q of +547 mb (Stone, IAEA, INDC(NDS)-0833, 2021).", "At Au the isomer shift comes out as +8.13 mm/s.", "By Löwdin's projections in the DFT code, Au's d orbitals hold 9.84 electrons, and dxy + dx²−y² − (dxz + dyz)/2 − dz² is +0.01, with z along the axis of Vzz. These counts move charge from anions to cations, so they compare only between sites with like neighbours, and to about 0.03 electron. A positive imbalance makes Vzz more positive, but uneven p orbitals, which aren't counted, often outweigh it.", "The isomer shift is against a source in Pt, from the density at the nucleus by a straight line that is fitted to the measured shifts of 12 sites. It misses those by nearly a fifth of their range, so the shift isn't given as a value.", "The remaining notes are on the crystal's structure and ground state.", "The crystal's relaxation moved far from the starting structure."]}, "run_times": {"this_property": ["r²SCAN single point with electric field gradients (14 atoms, 72 k-points): 1.8 min on 4 vCPUs (Intel Xeon).", "r²SCAN single point (14 atoms, 72 k-points): 9 s on 16 vCPUs (AMD EPYC).", "Together these used 9.7 vCPU-minutes."]}}